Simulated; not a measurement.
{"formula": "K2NiPuO6", "space_group": "I4/mmm", "property": "effective masses", "method": {"name": "r²SCAN+U without spin–orbit coupling or phonons, as the bare bands' conductivity masses, averaged over each edge's carriers at 300 K", "program": "The DFT code and BoltzTraP2 26.3.1", "known_error": "We have no test on magnets or on bands as narrow as its electrons', whose masses depend strongly on the functional and the U, and whose real carriers often hop as small polarons."}, "notes": ["A carrier's mass is the harmonic mean over directions.", "The distance to the next band is the least at one k-point, among the states within 0.1 eV of the edge.", "A density-of-states mass is that of one band with both spins which would hold as many carriers.", "The moments are held in their order, which a real crystal may have lost at 300 K. Another order, even of nearly the same energy, can halve or double a heavy mass.", "Values are capped at 50 mₑ. A heavier mass is only rough, and the interpolation's noise can make it far too light.", "These masses can depend strongly on the U, and with the same U two codes differed by a quarter in one of our tests. Real carriers in such a crystal may hop as small polarons, which are left out.", "In reality an actinide's 5f bands are much changed by spin–orbit coupling and by correlation, which are left out, so the figures for any edge that is made of them are only a rough guide.", "Coordinates of k are in the reciprocal axes of the conventional cell.", "The remaining notes are on the crystal's structure and ground state.", "A partly filled 5f shell has several states in r²SCAN, and a calculation can end in one that is up to 0.1 eV per atom above the lowest, with another gap and another ranking of the magnetic orders. An order of the 5f electrons can distort a crystal far more here than it really does: in our tests it strained a cubic one by 3.5%.", "r²SCAN puts the filled 5f levels of plutonium too high and the empty ones too low, so the real gap may be much wider than r²SCAN's, as it was by 1.5 to 2 eV in our tests of three dioxides.", "The ground state's two gaps alone don't show whether spin–orbit coupling has inverted the bands.", "r²SCAN+U can choose the wrong magnetic order, or give one to a crystal that really has none."], "caution": "Some of these results are doubtful; see the notes after them.", "structure": {"cell": {"a": 5.583, "c": 8.287}, "sites": [["K", "4d", 0, 0.5, 0.25], ["Ni", "2a", 0, 0, 0], ["Pu", "2b", 0, 0, 0.5], ["O", "4e", 0, 0, 0.2703], ["O", "8h", 0.2406, 0.2406, 0]], "relaxed_in": "r²SCAN+U (U = 2.4 eV on Ni)", "starting_structure": "a calculated one from the Alexandria database"}, "values": {"electron_mass_mₑ": 3.1, "electron_masses_by_direction_mₑ": {"in the ab plane": 2.1, "along c": "over 50"}, "electron_density_of_states_mass_mₑ": 9.2, "effective_density_of_conduction_states_at_300_K_per_cm3": 7e+20, "conduction_bottom_at": "near k = (0.21, 0.21, 0)", "distance_to_the_next_conduction_band_of_its_spin_eV": 1.0, "distance_to_the_conduction_bottom_of_the_other_spin_eV": 1.26, "hole_mass_mₑ": 1.8, "hole_masses_by_direction_mₑ": {"in the ab plane": 1.2, "along c": "over 50"}, "hole_density_of_states_mass_mₑ": 2.9, "effective_density_of_valence_states_at_300_K_per_cm3": 1.2e+20, "valence_top_at": "Γ", "distance_to_the_next_valence_band_of_its_spin_eV": 0.3, "distance_to_the_valence_top_of_the_other_spin_eV": 0.29}, "ground_state": {"method": "r²SCAN+U", "program": "dft", "energy_above_hull_meV_per_atom": 76, "magnetic_order": "ferromagnetic"}, "notes_on_the_results": {"notes": ["The conduction band comes within 0.02 eV of its bottom at Γ too.", "Electrons, whose edge lies at a point near k = (0.21, 0.21, 0): 2.13 mₑ in the ab plane and 64 along c, with a harmonic mean of 3.15. Their band comes within 0.02 eV of that edge at Γ, where the gap counts as direct. Their density-of-states mass, that of one band with both spins which would hold as many carriers as all their valleys do, is 9.19 mₑ. At the edge's own wavevector, the next band of its spin lies 1.21 eV higher. Among the states within 0.1 eV of the edge, that vertical distance falls to about 1.00 eV. The other spin's edge lies about 1.26 eV higher.", "Holes, whose edge lies at Γ: 1.21 mₑ in the ab plane and 250 along c, with a harmonic mean of 1.81. Their density-of-states mass, that of one band with both spins which would hold as many carriers as all their valleys do, is 2.86 mₑ. At the edge's own wavevector, the next band of its spin lies 0.40 eV lower. Among the states within 0.1 eV of the edge, that vertical distance falls to about 0.30 eV. The other spin's edge lies about 0.29 eV lower.", "HSE06 puts a band edge in another valley, so the masses may differ from these.", "The gap of these bands, 0.23 eV, is well under HSE06's, 1.08, so their edges may be other states than the real ones, or have other shapes.", "The real crystal may be a metal, without these band edges.", "The remaining notes are on the crystal's structure and ground state.", "The crystal's relaxation began in space group Fm-3m with 10 atoms in the primitive cell, and didn't keep that symmetry.", "The ground state's moments on plutonium are the spins alone, without the orbital moments that spin–orbit coupling brings. The real moments on plutonium, and their order, may be quite different, or they may vanish."]}, "run_times": {"this_property": ["r²SCAN+U single point with band energies, 5 runs (10 atoms, 7×7×7 k-mesh, spin-polarised): from 11 s (bands at 255 k-points) to 20 s (bands at 50 k-points) on 16 vCPUs, summing to 69 s.", "r²SCAN+U single point with band energies (10 atoms, 7×7×7 k-mesh, bands at 2 k-points, spin-polarised): 26 s on 4 vCPUs (AMD EPYC).", "BoltzTraP2, band interpolation and Boltzmann transport (10 atoms, 7 bands, 549 irreducible k-points): 10 s on 4 vCPUs (Intel Xeon).", "Together these used 21 vCPU-minutes."]}}